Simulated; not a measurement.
{"material": "amorphous SiO₂/largely crystalline HfO₂ with an oxide layer of 50% Dy and 50% Mg", "family": "dipole layers between amorphous silica and largely crystalline hafnia", "design": {"dopant": "Mg", "codopant": "Dy", "share": 50}, "added_cations_1e14_per_cm2": {"Dy": 3.63, "Mg": 3.63}, "method": "Learned potentials made this structure. NEP89 quenched the two films, and PET-MAD relaxed them, and then, with every mass set to 25 u, melted the middle of the stack at 5000 K, held it at 3200 K for 4.5 ps, cooled it to 1400 K in 9 ps and then to 100 K, and relaxed it. r²SCAN in our DFT code at 500 eV (PAW, Γ point, dipole correction) then relaxed it for up to 12 steps, towards 0.12 eV/Å. Atoms tagged 0 stayed where the potentials put them, and those tagged 2 moved as one body. The undoped stacks' and crystalline oxides' values were calculated beforehand in our DFT code, with the same PAW files. A threshold shift is the vacuum step of a blank, which is the same stack with a layer of HfO₂, less this stack's. The learned potential is poor for open 4f shells, so it melted Y in place of Dy, and only the DFT relaxation tells the two apart. There Dy is trivalent, with its 4f electrons held in the core, so their levels are left out of the gap.", "check_against_measurements": "This method missed its check: for six elements, differences between mean shifts were 0.32 V off, where 0.25 was allowed and predicting no change gives 0.44. That supports a large change's direction, and not its size. The other quantities are unchecked. Measured with Dy alone, in other stacks: about −0.25 V from a 1 nm cap, of which an unknown share reached the interface (Van Elshocht et al., Journal of Vacuum Science and Technology B 27, 209, 2009).", "limits": "There is no silicon channel, gate metal or fixed charge, and the layer was put at the interface by hand. The potentials have no explicit long-range electrostatics. PET-MAD's energies favour large dipoles more than r²SCAN's do, so it probably exaggerates differences between layers. The slab's free faces can set its gap. The melt's height is fixed by an assumed volume for each oxide, which the added thickness mostly repeats.", "note": "This is one small glass. Its step scatters from glass to glass by 0.6 to 1.2 V, depending on the layer, so only the mean of many is a prediction. A state's shares are as our DFT code divides it among the atoms, and another division would give other shares.", "caution": "Some of these results are doubtful; see the notes after them.", "zero_of_the_shifts": "The blank only adds HfO₂ to HfO₂, which should shift nothing, yet its vacuum step lies 0.26 ± 0.05 V from that of the stack with no layer, for an unknown cause. So the zero of these shifts is unsure by about that much, and those from the blank were mostly more negative than the measured ones.", "threshold_shift_of_all_cells_V": {"mean": -0.388, "standard_error": 0.078, "cells": 128, "mean_from_the_stack_with_no_layer": -0.124}, "r2SCAN": {"vacuum_step_hafnia_less_silica_eV": -0.544, "slab_gap_eV": 4.011, "highest_filled_state_shares": {"O": 0.95, "Si": 0.0, "Hf": 0.04, "Mg": 0.0, "Dy": 0.0}, "lowest_empty_state_shares": {"O": 0.52, "Si": 0.04, "Hf": 0.05, "Mg": 0.24, "Dy": 0.15}, "threshold_shift_V": -0.372, "largest_force_left_eV_per_angstrom": 0.065, "dopants": {"Dy": {"effective_coordination_number": 4.89, "oxygen_bond_angstrom": 2.202, "share_of_its_oxygens_on_Si": 0.4, "share_of_its_oxygens_on_Hf": 0.7}, "Mg": {"effective_coordination_number": 4.18, "oxygen_bond_angstrom": 2.016, "share_of_its_oxygens_on_Si": 0.29, "share_of_its_oxygens_on_Hf": 0.76}}, "Si_O_Si_bridges": 43, "oxygens_on_one_Si": 10, "O_O_bonds": 0}, "structure_from_the_learned_potentials": {"cell_angstrom": [10.5, 10.5, 29.0], "elements": "O O O O O O O O O O Si O O Si O Si O Si Si Si O O Si O Si Si O O O O O O O O O Si Si Si Si O O O O Si Si Si Si O O O O O O Si O Si Si Si O Si Si O O O Si O O O O O O O O O Hf O O Hf O O O O Hf Hf O Hf Hf O O O O O O O Hf Hf Hf O O O Hf O O O O Hf O O O O O Hf Hf O O O O Hf O O O Hf Hf O O Hf Hf O O O Hf O Hf O O Hf Hf O Hf O Hf O O O O Mg O O O O Mg O Dy Mg O Dy Mg Dy Dy O O O", "tags": "111111010110011001101100110001111110100000001100101011010100010101000000212212122222111121121111122112211112221212222211212122112222211111212211111111111111111111", "positions_angstrom": [[10.425, 7.795, 12.5], [3.838, 4.671, 12.779], [9.399, 9.777, 11.067], [1.172, 0.578, 10.465], [9.587, 5.113, 11.533], [4.248, 2.389, 17.629], [4.453, 9.65, 7.049], [0.591, 4.218, 13.658], [8.537, 1.467, 6.601], [8.594, 7.271, 10.59], [2.982, 5.802, 11.926], [7.376, 3.233, 5.288], [0.946, 4.693, 7.29], [3.807, 3.049, 12.871], [5.542, 0.184, 10.864], [6.876, 3.673, 9.211], [5.668, 2.308, 6.813], [4.98, 0.498, 12.356], [1.467, 2.188, 10.649], [7.638, 4.477, 6.329], [7.459, 4.784, 10.217], [6.98, 2.115, 9.709], [7.037, 1.801, 6.073], [3.736, 7.984, 9.108], [0.369, 4.321, 12.087], [10.354, 10.276, 9.847], [4.227, 7.091, 6.702], [0.634, 2.072, 6.881], [2.06, 8.692, 7.183], [7.823, 8.357, 12.741], [1.652, 5.063, 11.375], [2.485, 7.134, 12.753], [8.04, 4.76, 18.09], [0.219, 2.8, 11.479], [1.031, 7.106, 14.926], [10.15, 5.696, 7.313], [9.094, 8.303, 11.732], [1.544, 3.213, 7.619], [5.978, 0.838, 9.46], [6.539, 0.26, 5.696], [0.088, 8.867, 9.015], [5.784, 6.479, 8.678], [7.687, 3.846, 7.827], [4.573, 2.698, 7.939], [6.196, 8.284, 12.578], [4.887, 7.144, 9.904], [0.469, 8.68, 7.433], [9.09, 5.178, 6.188], [5.758, 7.984, 11.011], [5.279, 3.87, 8.853], [5.81, 9.813, 13.176], [10.352, 9.984, 6.657], [2.71, 2.445, 11.743], [7.612, 1.91, 16.142], [9.738, 0.863, 8.788], [1.197, 7.883, 13.527], [5.798, 6.813, 7.071], [8.808, 5.71, 10.259], [4.536, 1.378, 8.895], [9.944, 0.983, 7.187], [3.575, 8.362, 7.519], [5.162, 2.141, 12.579], [6.461, 5.6, 6.242], [4.779, 10.228, 17.979], [6.073, 9.755, 6.912], [3.537, 0.209, 13.004], [9.519, 5.755, 8.807], [6.605, 8.215, 6.76], [3.15, 3.108, 7.278], [6.627, 10.364, 8.328], [1.504, 2.949, 9.207], [10.481, 7.232, 6.916], [4.652, 1.092, 21.895], [4.65, 7.277, 17.945], [1.15, 7.813, 23.285], [1.148, 9.067, 21.701], [8.123, 7.338, 17.883], [6.399, 5.228, 22.184], [6.131, 5.432, 16.187], [1.152, 6.341, 21.897], [6.398, 3.854, 23.654], [8.146, 9.069, 21.702], [9.9, 5.23, 22.184], [4.652, 2.561, 23.286], [3.562, 8.406, 15.591], [1.168, 8.777, 19.545], [4.645, 3.794, 16.27], [9.936, 4.963, 19.965], [8.149, 6.344, 21.894], [5.49, 7.167, 13.492], [7.213, 0.368, 15.825], [1.153, 3.815, 21.705], [6.392, 7.617, 19.762], [6.396, 10.077, 20.117], [2.927, 6.16, 18.378], [9.886, 6.112, 18.24], [2.814, 0.918, 18.147], [2.902, 1.414, 23.712], [2.899, 3.854, 23.663], [6.404, 4.947, 20.055], [8.007, 3.45, 19.608], [9.895, 1.415, 23.712], [2.902, 6.665, 23.712], [4.669, 4.766, 18.16], [9.675, 5.608, 16.288], [6.399, 6.135, 18.357], [9.789, 2.468, 19.726], [6.399, 9.105, 23.66], [8.15, 1.097, 21.886], [4.65, 6.343, 21.893], [2.92, 7.651, 19.771], [9.897, 10.479, 22.185], [4.559, 3.409, 19.663], [6.398, 6.662, 23.711], [9.9, 6.665, 23.71], [4.656, 9.068, 21.7], [4.647, 3.816, 21.703], [2.899, 10.479, 22.184], [1.188, 2.127, 17.936], [9.98, 10.148, 20.059], [1.149, 1.092, 21.901], [4.692, 8.84, 19.534], [4.651, 7.813, 23.284], [1.252, 7.327, 17.812], [2.9, 9.106, 23.653], [8.15, 2.563, 23.281], [4.878, 6.97, 15.387], [6.267, 2.376, 19.754], [8.15, 3.821, 21.699], [6.404, 1.412, 23.709], [8.149, 7.813, 23.285], [9.898, 3.856, 23.656], [6.402, 10.476, 22.184], [2.872, 4.932, 20.023], [2.866, 2.34, 19.805], [1.106, 3.49, 19.54], [8.168, 8.704, 19.646], [8.169, 9.943, 18.113], [1.15, 2.564, 23.289], [2.896, 10.181, 19.906], [2.901, 5.226, 22.189], [9.895, 9.106, 23.657], [3.364, 5.448, 16.022], [4.001, 6.085, 10.719], [9.948, 7.643, 19.672], [8.074, 4.528, 16.06], [1.183, 9.936, 17.85], [2.854, 0.514, 16.066], [6.184, 8.34, 15.875], [1.231, 4.826, 17.977], [1.707, 8.651, 16.178], [3.432, 2.823, 14.466], [1.082, 5.059, 15.554], [7.806, 8.97, 16.519], [8.883, 2.7, 15.581], [4.92, 10.128, 15.662], [6.473, 0.759, 18.596], [1.979, 0.934, 14.192], [9.881, 0.899, 18.261], [1.241, 9.412, 14.115], [6.315, 2.84, 15.745], [7.843, 2.001, 17.81]]}, "structure_after_r2SCAN": {"cell_angstrom": [10.5, 10.5, 29.0], "elements": "O O O O O O O O O O Si O O Si O Si O Si Si Si O O Si O Si Si O O O O O O O O O Si Si Si Si O O O O Si Si Si Si O O O O O O Si O Si Si Si O Si Si O O O Si O O O O O O O O O Hf O O Hf O O O O Hf Hf O Hf Hf O O O O O O O Hf Hf Hf O O O Hf O O O O Hf O O O O O Hf Hf O O O O Hf O O O Hf Hf O O Hf Hf O O O Hf O Hf O O Hf Hf O Hf O Hf O O O O Mg O O O O Mg O Dy Mg O Dy Mg Dy Dy O O O", "tags": "111111010110011001101100110001111110100000001100101011010100010101000000212212122222111121121111122112211112221212222211212122112222211111212211111111111111111111", "positions_angstrom": [[10.363, 7.743, 12.229], [3.718, 4.534, 12.688], [9.245, 9.783, 11.002], [1.099, 0.506, 10.472], [9.543, 5.165, 11.523], [4.145, 1.887, 17.33], [4.453, 9.65, 7.049], [0.584, 3.954, 13.464], [8.537, 1.467, 6.601], [8.447, 7.282, 10.475], [2.913, 5.667, 11.777], [7.376, 3.233, 5.288], [0.946, 4.693, 7.29], [3.681, 2.907, 12.759], [5.579, 0.094, 10.817], [6.876, 3.673, 9.211], [5.668, 2.308, 6.813], [4.896, 0.362, 12.26], [1.344, 2.122, 10.588], [7.638, 4.477, 6.329], [7.435, 4.778, 10.22], [6.975, 2.115, 9.71], [7.037, 1.801, 6.073], [3.736, 7.984, 9.108], [0.286, 4.232, 11.935], [10.282, 10.247, 9.84], [4.227, 7.091, 6.702], [0.634, 2.072, 6.881], [2.06, 8.692, 7.183], [7.759, 8.274, 12.702], [1.581, 4.946, 11.212], [2.415, 7.025, 12.536], [7.969, 4.183, 17.747], [0.025, 2.767, 11.254], [0.849, 6.871, 14.616], [10.15, 5.696, 7.313], [8.974, 8.286, 11.624], [1.544, 3.213, 7.619], [5.978, 0.838, 9.46], [6.539, 0.26, 5.696], [0.088, 8.867, 9.015], [5.784, 6.479, 8.678], [7.687, 3.846, 7.827], [4.573, 2.698, 7.939], [6.129, 8.133, 12.526], [4.847, 7.085, 9.877], [0.469, 8.68, 7.433], [9.09, 5.178, 6.188], [5.71, 7.923, 10.959], [5.279, 3.87, 8.853], [5.674, 9.646, 13.109], [10.352, 9.984, 6.657], [2.542, 2.345, 11.7], [7.554, 1.4, 15.835], [9.738, 0.863, 8.788], [1.103, 7.728, 13.282], [5.798, 6.813, 7.071], [8.76, 5.726, 10.231], [4.536, 1.378, 8.895], [9.944, 0.983, 7.187], [3.575, 8.362, 7.519], [5.041, 2.019, 12.46], [6.461, 5.6, 6.242], [4.677, 9.716, 17.7], [6.073, 9.755, 6.912], [3.422, 0.06, 12.792], [9.519, 5.755, 8.807], [6.605, 8.215, 6.76], [3.15, 3.108, 7.278], [6.627, 10.364, 8.328], [1.504, 2.949, 9.207], [10.481, 7.232, 6.916], [4.569, 0.402, 21.561], [4.583, 6.741, 17.609], [1.067, 7.123, 22.95], [1.064, 8.377, 21.367], [8.023, 6.771, 17.582], [6.316, 4.539, 21.85], [6.039, 4.935, 15.861], [1.069, 5.652, 21.563], [6.315, 3.164, 23.32], [8.063, 8.379, 21.368], [9.817, 4.54, 21.85], [4.569, 1.872, 22.952], [3.459, 8.0, 15.315], [1.092, 8.151, 19.216], [4.565, 3.32, 16.0], [9.819, 4.31, 19.641], [8.066, 5.655, 21.56], [5.447, 6.933, 13.33], [7.156, -0.142, 15.547], [1.07, 3.126, 21.37], [6.301, 6.992, 19.467], [6.325, 9.443, 19.772], [2.848, 5.567, 18.06], [9.773, 5.502, 17.941], [2.752, 0.367, 17.886], [2.819, 0.724, 23.378], [2.816, 3.165, 23.329], [6.346, 4.305, 19.726], [7.95, 2.838, 19.264], [9.812, 0.725, 23.378], [2.819, 5.976, 23.378], [4.619, 4.235, 17.884], [9.557, 5.159, 15.963], [6.331, 5.548, 18.059], [9.722, 1.834, 19.433], [6.316, 8.416, 23.326], [8.067, 0.407, 21.552], [4.567, 5.654, 21.559], [2.844, 7.031, 19.448], [9.814, 9.789, 21.851], [4.502, 2.798, 19.326], [6.316, 5.973, 23.377], [9.817, 5.975, 23.376], [4.573, 8.378, 21.365], [4.564, 3.127, 21.369], [2.816, 9.79, 21.85], [1.11, 1.561, 17.633], [9.908, 9.496, 19.726], [1.066, 0.402, 21.567], [4.613, 8.243, 19.203], [4.568, 7.123, 22.95], [1.187, 6.753, 17.45], [2.817, 8.416, 23.319], [8.067, 1.873, 22.946], [4.783, 6.564, 15.217], [6.2, 1.753, 19.398], [8.067, 3.131, 21.364], [6.321, 0.722, 23.375], [8.066, 7.124, 22.951], [9.815, 3.167, 23.322], [6.319, 9.787, 21.85], [2.777, 4.288, 19.679], [2.8, 1.716, 19.512], [1.027, 2.888, 19.212], [8.085, 8.09, 19.313], [8.098, 9.377, 17.812], [1.067, 1.875, 22.955], [2.808, 9.543, 19.598], [2.818, 4.537, 21.855], [9.812, 8.416, 23.323], [3.269, 5.054, 15.86], [3.975, 5.956, 10.612], [9.875, 7.008, 19.34], [7.998, 4.028, 15.69], [1.128, 9.381, 17.546], [2.797, 0.13, 15.79], [6.064, 7.925, 15.703], [1.107, 4.268, 17.659], [1.634, 8.25, 15.927], [3.322, 2.607, 14.336], [1.036, 4.851, 15.313], [7.747, 8.443, 16.203], [8.773, 2.203, 15.195], [4.827, 9.722, 15.416], [6.454, 0.149, 18.263], [1.863, 0.723, 14.033], [9.823, 0.296, 17.968], [1.17, 9.218, 13.916], [6.213, 2.307, 15.521], [7.845, 1.452, 17.493]]}, "notes_on_the_results": {"known_limit": "Where our DFT code holds a lanthanide's 4f shell in the core, it uses pslibrary's PAW files with an added f projector. That projector was set by agreement with VASP, so a repeat in VASP isn't wholly independent. "}, "run_times": ["melt and quench of 2 cells with the learned potential PET-MAD, 64 runs (162 atoms): 2,444 to 7,464 s each on 4 vCPUs (AMD EPYC, Intel Xeon).", "r²SCAN relaxation in our DFT code, 128 runs (162 atoms): 111 to 1,557 s each on 16 vCPUs (AMD EPYC, Intel Xeon).", "HSE06 single point in our DFT code, 4 runs (162 atoms): 434 to 1,188 s each on 16 vCPUs (AMD EPYC, Intel Xeon)."]}